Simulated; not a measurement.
{"formula": "MgF2", "space_group": "P4_2/mnm", "property": "point defect", "of": {"defect": "interstitial Mg"}, "method": {"name": "DD-RSH-CAM supercell at one k-point, with the atoms relaxed from where r²SCAN left them after a search in PBEsol, and corrected for its size, with r²SCAN's changes of energy in a larger supercell of 192 atoms", "program": "VASP 6.6.1, with our DFT code for the band gap and the permittivities, and pydefect 0.10.1 for the correction", "known_error": "This sort of defect wasn't checked systematically, but donors' levels deeper than 0.1 eV were 0.4 eV from measured ones on average, and anion vacancies' 0.2 eV; those tests had no larger supercell and no relaxation in the hybrid."}, "notes": ["Charges from +2 to 0 were calculated, in a supercell of 78 atoms whose images lie 9.7 Å apart. There, at one mean-value k-point, away from Γ, VASP relaxed eight defect structures with PBEsol, and then, with r²SCAN, the best at each charge that the defect held. A relaxation stops, often at its first step in the second functional, once it is predicted to gain under 4 meV more in the first or 8 meV in the second, and that gain is counted. One that runs out of steps may have up to 50 meV left. The size correction (after Kumagai and Oba) uses a static permittivity of 4.6 to 5.4 by axis.", "VASP then relaxed the perfect cell and three of the defect's structures in DD-RSH-CAM, on the same lattice. The perfect cell's atoms moved by up to 0.02 Å, which gained 0.03 eV, and the defect's structures were given the same moves beforehand. The valence-band top is the perfect cell's highest level, moved by r²SCAN's step from its k-point to the true top, and the gap of 14.2 eV is DD-RSH-CAM's by our DFT code. DD-RSH-CAM's share of exact exchange falls from 100% at short range to 51% at long range, which is the inverse of the crystal's electronic permittivity, and is half way between at 0.3 Å.", "Only the nearest neighbours are listed, so longer bonds may be left out.", "In our tests on seven alkali halides, DD-RSH-CAM's gap was within 0.45 eV of the measured one in five, and 0.8 and 1.3 eV too wide in the two fluorides. So this gap may be too wide, and levels may lie nearer one edge or both than is given.", "The remaining notes are on the crystal's structure and ground state.", "The gap of a halide in r²SCAN is typically 25 to 35% too narrow, by our tests."], "caution": "Some of these results are doubtful; see the notes after them.", "values": {"host_band_gap_eV": 14.24, "stable_charges": [2, 0], "further_charges_may_be_stable": true, "transition_levels": [{"charges": "+2/0", "above_valence_band_eV": 11.62, "below_conduction_band_eV": 2.62}]}, "structure": {"cell": {"a": 4.622, "c": 3.046}, "sites": [["Mg", "2a", 0, 0, 0], ["F", "4f", 0.3029, 0.3029, 0]], "relaxed_in": "r²SCAN", "starting_structure": "a measured one from the Crystallography Open Database"}, "ground_state": {"method": "r²SCAN", "program": "our DFT code", "energy_above_hull_meV_per_atom": 0, "magnetic_order": "none"}, "notes_on_the_results": {"notes": ["With r²SCAN, VASP also relaxed the states that are stable or nearly so in a larger supercell, of 192 atoms whose images lie 13.1 Å apart, and corrected them likewise. That changed their energies by −0.11 eV at +2, +0.07 eV at +1 and +0.13 eV at 0. DD-RSH-CAM wasn't run in that cell, and its energies at those charges are given the same changes. A still larger cell might move a level by up to as much again, either way.", "As the Fermi level rises through the gap, the defect's charge goes from +2 to 0. (+2/0) lies 11.62 eV above the valence-band top and 2.62 eV below the conduction-band bottom. It takes more than one electron at once (negative U), and there the charge +1 lies 0.23 eV higher. No negative state was found to be stable in the gap.", "Counting from the valence-band top, the study from r²SCAN's energies, in HSE06's gap of 9.5 eV, has (+2/0) at 8.18 eV. That puts (+2/0) 1.29 eV below HSE06's conduction-band bottom.", "At a charge of +2, it has 6 F at 1.84 to 1.96 Å. At a charge of 0, it has 4 F at 1.90 to 2.03 Å, and 2 F atoms have moved 0.9 to 1.2 Å off their sites.", "The defect's own relaxation in DD-RSH-CAM gained 0.08 eV at +2, 0.13 eV at +1 and 0.10 eV at 0.", "The following capture's numbers are only for information, and aren't settled, since one of its two states isn't counted as stable. At a charge of 0 the defect can capture a hole from the valence-band top, which frees 11.38 eV. The atoms then move, by 5.1 amu^½ Å in mass-weighted distance, and give 2.44 eV to phonons, so the emission peaks at 8.94 eV. Of that relaxation, 0.74 eV is the correction for the cell's size, mostly for the ions' polarisation beyond it. The motion and its forces are only those within the cell. By the forces that set off that motion, the phonons' mean energy is 52 meV, and so the Huang–Rhys factor is 47. That makes the band 0.84 eV wide at half its height in the cold, and 0.96 eV at 300 K. The two states' parabolas cross 8.2 eV up, which is the classical barrier to capture without light. Any error in DD-RSH-CAM's gap passes into these energies. This capture is at the level (+1/0), 11.38 eV above the valence-band top and 2.85 eV below the conduction-band bottom. That isn't among the levels above, since the state at a charge of +1 misses being stable by 0.23 eV where it comes nearest. In that state, with one unpaired electron and 49% of the atoms' spin on two Mg, it has 4 F at 1.87 to 1.95 Å, and one Mg atom has moved 1.2 Å away from it.", "No run was made at a negative charge, since the search stops where PBEsol shows no level of the defect's own for more electrons, so such a state isn't ruled out."]}, "run_times": {"this_property": ["Our DFT code, r²SCAN DFPT permittivity and Born charges with their ground state (6 atoms, 128 k-points, 128-point k-mesh for the density and further k-points of its own for the field's response): 6 s on 4 vCPUs (AMD EPYC).", "Our DFT code, RPA@r²SCAN dielectric matrix at one q-point with its ground state (6 atoms, 8 k-points, 584 empty bands, 150 eV screening cutoff): 5 s on 4 vCPUs (AMD EPYC).", "Our DFT code, DD-RSH-CAM single point (6 atoms, 108 k-points): 7 s on 16 vCPUs (AMD EPYC).", "Our DFT code, DD-RSH-CAM's screened stand-in single point with band energies (6 atoms, 108 k-points, bands at 3 k-points): 13 s on 16 vCPUs (AMD EPYC).", "Our DFT code, r²SCAN single point (6 atoms, 128 k-points): 5 s on 4 vCPUs (Intel Xeon).", "Our DFT code, HSE06 single point with band energies (6 atoms, 108 k-points, bands at 3 k-points): 8 s on 16 vCPUs (Intel Xeon).", "Our DFT code, r²SCAN single point with band energies (6 atoms, 490 k-points, bands at 4 k-points): 4 s on 4 vCPUs (AMD EPYC 9R45).", "Our DFT code, r²SCAN DFPT Γ-point phonons, permittivity and Born charges with their ground state (6 atoms, 128 k-points, 128-point k-mesh for the density and further k-points of its own for the field's response): 30 s on 4 vCPUs (Intel Xeon).", "pydefect, finite-size charge corrections, 13 runs: 2 to 3 s each on 4 vCPUs, summing to 32 s.", "Its runs, timed or not, include those on the perfect crystal, and the semilocal search for the defect's structures."]}}